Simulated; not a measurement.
{"formula": "CaZn(TeO3)2", "space_group": "C2/c", "property": "spin–orbit splittings at the band edges", "method": {"name": "r²SCAN with spin–orbit coupling", "program": "dft", "known_error": "In our tests on 11 semiconductors with no atom heavier than tellurium, r²SCAN's split-off energies were typically 5% under the measured ones (in Carrier and Wei, arXiv:cond-mat/0403409), while its gaps are usually too narrow, and its spin splittings have had only one test against measurement (Sakano et al., arXiv:1205.3005)."}, "notes": ["The bands, and so the gap, were made self-consistent with spin–orbit coupling, with no atom moved.", "The crystal has an inversion, which with time reversal keeps every level twofold, so no band's spins are split.", "Coordinates of k are in the reciprocal axes of the conventional cell.", "The remaining notes are on the crystal's structure and ground state.", "The gap in r²SCAN+rVV10 is typically 20 to 30% too narrow, by our tests."], "values": {"r²SCAN_gap_without_the_coupling_eV": 3.55, "r²SCAN_gap_with_the_coupling_eV": 3.54, "valence_top_at": "near k = (0.35, 0, −0.44)", "conduction_bottom_at": "near k = (0.25, 1, 0.17)", "valence_spin_splitting_meV": 0, "valence_spin_splitting_coefficient_α_eV_Å": 0, "conduction_spin_splitting_meV": 0, "conduction_spin_splitting_coefficient_α_eV_Å": 0}, "structure": {"cell": {"a": 8.613, "b": 13.644, "c": 5.803, "beta": 98.61}, "sites": [["Ca", "4e", 0, 0.1579, 0.25], ["Zn", "4e", 0, 0.7512, 0.25], ["Te", "8f", 0.2032, 0.4076, 0.1658], ["O", "8f", 0.0831, 0.2975, 0.0477], ["O", "8f", 0.1528, 0.1621, 0.6237], ["O", "8f", 0.1817, 0.0714, 0.0746]], "relaxed_in": "r²SCAN+rVV10", "starting_structure": "a calculated one from the Alexandria database"}, "ground_state": {"method": "r²SCAN+rVV10", "program": "dft", "energy_above_hull_meV_per_atom": 77, "magnetic_order": "none"}, "notes_on_the_results": {"notes": ["Without the coupling, neither edge is a threefold level that lies clear of the other bands, so no split-off energy is given."]}, "run_times": {"this_property": ["r²SCAN single point (20 atoms, 24 k-points): 11 s on 4 vCPUs (AMD EPYC).", "r²SCAN single point (20 atoms, 135 k-points): 12 s on 16 vCPUs (AMD EPYC).", "r²SCAN single point with band energies, 2 runs (20 atoms, 24 k-points): 11 s (bands at 30 k-points) and 19 s (bands at 92 k-points) on 16 vCPUs (AMD EPYC).", "r²SCAN+SOC single point with band energies (20 atoms, 24 k-points, with a search for the band edges over many further k-points): 17 s on 16 vCPUs (AMD EPYC).", "Together these used 16 vCPU-minutes."]}}